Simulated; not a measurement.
{"title": "C in place of Si, by its depth in H-covered Si(111)", "sort": "surface segregation", "process": "epitaxy on Si from the vapour, or its doping, pretreatment or contamination", "equation": "C (deep) + Si (shallow) → C (shallow) + Si (deep)", "surface": "H-covered Si(111): unreconstructed. Each dangling bond bears H.", "series": [{"series": "surface segregation, as the face changes (dopant: C; crystal: Si; cover: H)", "what_changes": "the face", "here": "(111)"}, {"series": "surface segregation, as the dopant changes (crystal: Si; face: (111); cover: H)", "what_changes": "the dopant", "here": "C"}, {"series": "surface segregation, as the crystal changes (dopant: C; face: (111); cover: H)", "what_changes": "the crystal", "here": "Si"}], "method": {"slab": "The slab has 12 atomic layers, and was built at the bulk's r²SCAN+rVV10 lattice constants. Its lowest two layers are held, as is the underside's ending of H. The top's reconstruction and cover were chosen, and weren't tested against others. The dopant was relaxed from the lattice's sites. No other form, such as an interstitial, was searched for. For this record DFT relaxed all but the 27 held atoms of the slab's 126 (Si₁₀₇CH₁₈), in a periodic cell of 11.53 by 11.53 Å at 120° (1.15 nm²) that is 32.5 Å high.", "dft": "Plane-wave PAW DFT in our DFT code, with a cutoff of 510 eV (around which the plane waves fade out), a 2×2 mesh of k-points shifted from Γ by 0.5 and 0.5 of a step, Gaussian smearing of 0.02 eV and a dipole correction. Structures were converged on r²SCAN+rVV10's own forces, to 0.03 eV/Å unless a doubt says otherwise, by our optimiser, in which a learned potential only chooses the next point. Each energy is then a single point with a search for lower electronic states, magnetic ones included. The values in HSE06-D3(BJ), rev-vdW-DF2 and RPBE are such single points on r²SCAN+rVV10's structures, and not those methods' own minima or saddles. RPBE has no dispersion term, so can put a state that dispersion binds, as it does a large adsorbed molecule, far too high.", "search": "Each slab was relaxed by DFT from the built lattice, with no search for rebuilt forms, so a lower form may exist."}, "known_errors": ["This sort of step missed our check against measurements. Against 6 measured segregation enthalpies on Si(001) and Ge(001), r²SCAN+rVV10 was off by 0.29 eV on average (53% of their mean size), and too low in 4. On the same structures the error was 0.30 eV (53%) in HSE06-D3(BJ), 0.26 eV (47%) in rev-vdW-DF2, 0.28 eV (51%) in RPBE. Of 9 differences over 0.3 eV between those cases, r²SCAN+rVV10 had the right sign in 8, and was off by 0.39 eV (72%) on average. The references are all one laboratory's, from growth that may not have reached equilibrium, and no compound was checked.", "On our structures, mostly of non-metals, VASP's single points repeated 133 of r²SCAN+rVV10's barriers to 0.008 eV on average (1% of their mean size), and 159 reaction energies to 0.012 eV (1%). A finer k-mesh moved such values by under 0.01 eV on average (under 1%), and by 0.17 eV at most.", "Segregation energies can depend more on the k-mesh than that average, where the dopant gives a carrier. A dopant can also give its carrier to the surface's own states, and its energy then needn't have levelled off by the deep reference's layer.", "Energies are electronic ones, extrapolated to no smearing, with no zero-point, thermal or entropy terms and no spin–orbit coupling. They hold for this slab and coverage, and the slab's size wasn't varied for this case."], "values": [{"quantity": "segregation energy to the top atomic layer", "definition": "The neutral slab's energy with the C atom there, less that with it in the eighth atomic layer, so it's negative where the shallower site is favoured. There is one C atom to 115 Å² of the face, so neither state is the dilute bulk's. In a covered site the C atom starts bonded to that site's H.", "eV": {"r²SCAN+rVV10": -0.89, "HSE06-D3(BJ)": -0.96, "rev-vdW-DF2": -0.83, "RPBE": -0.96}, "agreement": "The slab's 3 methods with dispersion agree on the sign, and span 0.13 eV, or 15% of r²SCAN+rVV10's value. RPBE, without dispersion, has the same sign as r²SCAN+rVV10."}, {"quantity": "segregation energy to the second atomic layer", "definition": "As for the value before, at this site.", "eV": {"r²SCAN+rVV10": -0.65, "HSE06-D3(BJ)": -0.69, "rev-vdW-DF2": -0.6, "RPBE": -0.6}, "agreement": "The slab's 3 methods with dispersion agree on the sign, and span 0.09 eV, or 14% of r²SCAN+rVV10's value. RPBE, without dispersion, has the same sign as r²SCAN+rVV10."}, {"quantity": "segregation energy to the third atomic layer", "definition": "As for the value before, at this site.", "eV": {"r²SCAN+rVV10": -0.27, "HSE06-D3(BJ)": -0.28, "rev-vdW-DF2": -0.26, "RPBE": -0.26}, "agreement": "The slab's 3 methods with dispersion agree on the sign, and span 0.02 eV, or 7% of r²SCAN+rVV10's value. RPBE, without dispersion, has the same sign as r²SCAN+rVV10."}, {"quantity": "segregation energy to the fourth atomic layer", "definition": "As for the value before, at this site.", "eV": {"r²SCAN+rVV10": -0.08, "HSE06-D3(BJ)": -0.08, "rev-vdW-DF2": -0.07, "RPBE": -0.07}, "agreement": "The slab's 3 methods with dispersion agree on the sign, and span 0.01 eV. RPBE, without dispersion, has the same sign as r²SCAN+rVV10."}], "states": {"about": "All of these are r²SCAN+rVV10's, unless a key names another method. An atom's number is its place in the cell, and a bonded neighbour is any atom within about 1.3 times the sum of the covalent radii, which at a saddle can be a mere contact. Bader's charges are left out where their basins were doubtful, and on a slab with covalent bonds between like atoms, where their signs can mislead. Löwdin's are on another scale, and are too positive by the electrons that their orbitals miss, as their mean shows. A slab's gap and edges are those of the whole thin slab at its k-points, surface states and underside included, so they aren't the material's own. Those points omit Γ, so they can overstate even the slab's gap, and serve only to compare states. The dipole is the whole cell's, and is positive where its positive end is on top.", "each": [{"state": "C in the top atomic layer", "formula": "Si₁₀₇CH₁₈", "forms_relaxed_by_dft": 1, "bonded_neighbours_Å": {"C5": "H125 1.10, Si18 2.00, Si14 2.00, Si17 2.00"}, "loewdin_charges_e": {"C5": -0.77, "mean of all atoms": 0.04}, "gap_eV": {"r²SCAN+rVV10": 1.1, "HSE06-D3(BJ)": 1.51}, "band_edges_from_the_vacuum_eV": {"r²SCAN+rVV10": {"highest_filled": -4.85, "lowest_empty": -3.75}, "HSE06-D3(BJ)": {"highest_filled": -5.07, "lowest_empty": -3.56}}, "dipole_e_Å": 0.06, "positions_Å": "C5 1.93 5.54 23.65; Si14 1.93 3.61 23.16; Si17 0.25 6.51 23.16; Si18 3.60 6.51 23.16; H125 1.93 5.54 24.75"}, {"state": "C in the second atomic layer", "formula": "Si₁₀₇CH₁₈", "forms_relaxed_by_dft": 1, "bonded_neighbours_Å": {"C14": "Si23 1.94, Si5 1.99, Si1 1.99, Si2 1.99"}, "loewdin_charges_e": {"C14": -0.82, "mean of all atoms": 0.04}, "gap_eV": {"r²SCAN+rVV10": 1.06, "HSE06-D3(BJ)": 1.48}, "band_edges_from_the_vacuum_eV": {"r²SCAN+rVV10": {"highest_filled": -4.91, "lowest_empty": -3.85}, "HSE06-D3(BJ)": {"highest_filled": -5.13, "lowest_empty": -3.65}}, "dipole_e_Å": 0.02, "positions_Å": "Si1 0.33 2.40 23.69; Si2 3.53 2.40 23.69; Si5 1.93 5.17 23.69; C14 1.93 3.33 22.94; Si23 1.93 3.33 21.00"}, {"state": "C in the third atomic layer", "formula": "Si₁₀₇CH₁₈", "forms_relaxed_by_dft": 1, "bonded_neighbours_Å": {"C23": "Si14 1.94, Si28 2.02, Si32 2.02, Si31 2.02"}, "loewdin_charges_e": {"C23": -0.78, "mean of all atoms": 0.04}, "gap_eV": {"r²SCAN+rVV10": 1.07, "HSE06-D3(BJ)": 1.49}, "band_edges_from_the_vacuum_eV": {"r²SCAN+rVV10": {"highest_filled": -4.96, "lowest_empty": -3.89}, "HSE06-D3(BJ)": {"highest_filled": -5.18, "lowest_empty": -3.69}}, "dipole_e_Å": 0.0, "positions_Å": "Si14 1.93 3.33 22.62; C23 1.93 3.33 20.67; Si28 1.93 1.40 20.08; Si31 0.25 4.29 20.08; Si32 3.60 4.29 20.08"}, {"state": "C in the fourth atomic layer", "formula": "Si₁₀₇CH₁₈", "forms_relaxed_by_dft": 1, "bonded_neighbours_Å": {"C31": "Si40 1.99, Si26 2.03, Si22 2.03, Si23 2.03"}, "loewdin_charges_e": {"C31": -0.77, "mean of all atoms": 0.04}, "gap_eV": {"r²SCAN+rVV10": 1.04, "HSE06-D3(BJ)": 1.45}, "band_edges_from_the_vacuum_eV": {"r²SCAN+rVV10": {"highest_filled": -4.94, "lowest_empty": -3.9}, "HSE06-D3(BJ)": {"highest_filled": -5.16, "lowest_empty": -3.71}}, "dipole_e_Å": 0.0, "positions_Å": "Si22 -1.65 3.48 20.64; Si23 1.66 3.48 20.64; Si26 0.00 6.35 20.64; C31 0.00 4.44 19.97; Si40 0.00 4.44 17.97"}, {"state": "C in the eighth atomic layer", "formula": "Si₁₀₇CH₁₈", "forms_relaxed_by_dft": 1, "bonded_neighbours_Å": {"C68": "Si77 2.01, Si55 2.03, Si59 2.03, Si56 2.03"}, "loewdin_charges_e": {"C68": -0.76, "mean of all atoms": 0.04}, "gap_eV": {"r²SCAN+rVV10": 1.05, "HSE06-D3(BJ)": 1.46}, "band_edges_from_the_vacuum_eV": {"r²SCAN+rVV10": {"highest_filled": -4.96, "lowest_empty": -3.91}, "HSE06-D3(BJ)": {"highest_filled": -5.18, "lowest_empty": -3.72}}, "dipole_e_Å": 0.0, "positions_Å": "Si55 0.27 2.37 14.37; Si56 3.58 2.37 14.37; Si59 1.92 5.24 14.37; C68 1.92 3.33 13.69; Si77 1.92 3.33 11.68"}]}, "run_times": ["r²SCAN+rVV10 relaxation in our DFT code, with the learned potential PET-MAD choosing the steps, 5 runs (126 atoms): 108 to 176 s each on 16 vCPUs (AMD EPYC, Intel Xeon).", "r²SCAN+rVV10 single point in our DFT code, with a search for lower electronic states, 5 runs (126 atoms): 106 to 131 s each on 16 vCPUs (AMD EPYC).", "rev-vdW-DF2 single point in our DFT code, with a search for lower electronic states, 5 runs (126 atoms): 118 to 214 s each on 16 vCPUs (AMD EPYC, Intel Xeon).", "RPBE single point in our DFT code, with a search for lower electronic states, 5 runs (126 atoms): 69 to 118 s each on 16 vCPUs (AMD EPYC, Intel Xeon).", "HSE06-D3(BJ) single point in our DFT code, with a search for lower electronic states, 5 runs (126 atoms): 15 to 22 s each on one H200."]}